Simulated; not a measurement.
{"formula": "CaRu4Si2", "space_group": "Cmmm", "property": "optical response and colour of a metal", "method": {"name": "r²SCAN", "program": "dft", "known_error": "In our tests on 21 metals, its reflectance near 633 nm missed the measured one by 4 percentage points in the median, but by 19 to 28 in copper, TiN and AuAl₂, and in an earlier test by 38 in VN."}, "notes": ["The spectrum is that of independent particles, without local fields or spin–orbit coupling. The free electrons' damping isn't calculated, but taken as 0.1 eV. The transitions between bands are smeared by 0.1 eV, and their lifetimes, which would smooth peaks and dips, are left out.", "A reflectance is a flat surface's at normal incidence, and the colour is that of its mirror reflection in daylight. They and ε are means over polarisations. The film is free-standing and has that mean ε, and the sunlight is AM1.5G. The sphere is far smaller than the wavelength, and a value for a range is a mean over photon energy.", "The lowest plasmon is taken as the first energy at which ε₁ rises through zero with an ε₂ under 2, or under 5 if that zero is sharp. The strongest peak of energy loss can lie far higher. Over 8 eV ε₁ often grazes zero, so the plasmon can be many eV wide, and another zero could have counted. Its energy hasn't been tested against measurement."], "values": {"unscreened_plasma_energy_of_free_electrons_eV": 2.53, "least_unscreened_plasma_energy_over_polarisations_eV": 1.21, "polarisation_of_plasmon_and_onset": "along a", "lowest_plasmon_eV": 16.19, "interband_onset_eV": null, "reflectance_percent": {"450 nm": 66, "550 nm": 62, "633 nm": 61, "650 nm": 61}, "permittivity_at_633_nm": {"ε1": 12, "ε2": 35}, "interband_ε2": {"0.5 eV": 14, "0.75 eV": 30, "1 eV": 33, "1.25 eV": 34, "1.5 eV": 34, "2 eV": 34, "3 eV": 25, "5 eV": 7.4}, "colour_CIELAB": {"L*": 83, "a*": -1, "b*": -3, "C*": 3}, "sunlight_absorbed_by_an_opaque_piece_percent": 40, "daylight_through_a_10_nm_film_percent": 11, "width_of_hyperbolic_range_eV": 0.03, "absorption_of_a_small_sphere_in_water_um2_per_um3": {"400 to 700 nm": 6.8, "700 to 1350 nm": 2.0}, "mean_interband_ε2_from_800_to_2500_nm": 31}, "structure": {"cell": {"a": 3.97, "b": 13.975, "c": 3.946}, "sites": [["Ca", "2a", 0, 0, 0], ["Ru", "4i", 0, 0.3082, 0], ["Ru", "4j", 0, 0.1883, 0.5], ["Si", "4j", 0, 0.4121, 0.5]], "relaxed_in": "r²SCAN", "starting_structure": "a calculated one from the Alexandria database"}, "ground_state": {"method": "r²SCAN", "program": "dft", "energy_above_hull_meV_per_atom": 72, "magnetic_order": "none"}, "notes_on_the_results": {"notes": ["The free electrons' plasma energy is 2.53 eV (3.3 along a, 1.2 along b and 2.7 along c). The plasmon is given for light polarised along a, where the crystal conducts best. That polarisation's ε₁ first rises through zero at 0.43 eV, but with an ε₂ of 21 that is too damped to count as a plasmon. The lowest zero that is sharp, or has little loss, is the plasmon at 16.19 eV.", "Up to 8 eV, the mean ε₂ of the transitions between bands has a local peak of 40 at 2.3 eV. For light polarised along a, the ε₂ of the transitions between bands is already over 1 at 0.3 eV, the lowest energy that is looked at, so no onset is given. A clear window, in which it stays under 1 just above the plasmon, is looked for only where the plasmon lies under 5 eV.", "At 633 nm, by axis, ε is 3.5 + 52i along a, 32 + 19i along b and 0.78 + 35i along c. Depending on the polarisation, it reflects 67% along a, 53% along b and 62% along c, a contrast of 14 points.", "The absorption of a small sphere of it in water has no strong, clear peak between 0.5 and 5 eV, but rises to 65 μm² per μm³ by 5 eV. The sphere's plasmon needs ε₁ near −3.5 and a small ε₂.", "From 2.02 eV to 3.22 eV, ε₁ is negative for one polarisation and positive for another, and that is the widest of several such stretches. But to count as hyperbolic it has to be larger in size than ε₂ in both, and no such range is 0.05 eV wide. Within that stretch it comes nearest at 2.59 eV, where ε is −15 + 31i along a, 17 + 36i along b and −4.8 + 34i along c."]}, "run_times": {"this_property": ["r²SCAN single point with independent-particle optics (7 atoms, 512 k-points, 256-point k-mesh for the optics, 102 bands, k·p interpolation between the k-points): 99 s on 4 vCPUs (Intel Xeon)."]}}